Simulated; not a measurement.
{"formula": "MnIn(BF4)F2", "space_group": "C2", "property": "phonon spectrum", "method": {"name": "harmonic phonons by finite displacements in r²SCAN+U", "program": "Our DFT code for the forces and phonopy 4.13 for the interpolation, with our own scripts for the force constants and sums", "known_error": "In our tests of r²SCAN, 11 of 136 crystals with a measured structure had an imaginary mode, and in 7 crystals whose lowest mode was at 20i to 73i cm⁻¹, VASP's lay within 9 cm⁻¹ of it."}, "notes": ["The force constants are from frozen waves at 6 distinct wavevectors, on a superlattice that is at least 10 Å across.", "The LO–TO splitting is from Born charges and ε∞ found by perturbation theory in our DFT code with PBEsol+U, on the crystal as relaxed in PBEsol+U, with a U of 3.9 eV on Mn, so the longitudinal modes and the highest frequency are less sure than the rest.", "The optical frequencies at Γ are without the shift of the longitudinal modes.", "The zone's boundary is listed only where a wave doubles the cell.", "The dispersion's lines are in the reciprocal axes of the conventional cell, and run from Γ up to the wave that doubles the primitive cell. A point with * is interpolated, which is least sure for the lowest branches, and can make a real mode imaginary. At ζ = 0 the longitudinal modes have their shift for that direction.", "A negative frequency is an imaginary one.", "Wavevectors q are in the reciprocal axes of the conventional cell. After ≡ comes the shortest equivalent one.", "The remaining notes are on the crystal's structure and ground state.", "In our tests on five chlorides and bromides, the gap in r²SCAN with a U was up to 1.5 eV too narrow. We have tested no fluoride, whose gap may be several eV too narrow.", "r²SCAN+U can choose the wrong magnetic order, or give one to a crystal that really has none."], "caution": "Some of these results are doubtful; see the notes after them.", "structure": {"cell": {"a": 5.193, "b": 9.758, "c": 6.492, "beta": 103.93}, "sites": [["Mn", "2a", 0, 0, 0], ["In", "2b", 0, 0.6518, 0.5], ["B", "2a", 0, 0.3004, 0], ["F", "4c", 0.1141, 0.214, 0.8731], ["F", "4c", 0.1992, 0.3829, 0.1244], ["F", "4c", 0.2428, 0.4958, 0.7261]], "relaxed_in": "r²SCAN+U (U = 1.7 eV on Mn)", "starting_structure": "a calculated one from the Alexandria database"}, "values": {"has_imaginary_modes": true, "most_imaginary_frequency_cm-1": -20, "most_imaginary_at": "q = (1, 0, 0) ≡ (0, 1, 0)", "highest_frequency_cm-1": 1113, "optical_frequencies_at_gamma_cm-1": [21, 54, 64, 81, 102, 105, 127, 137, 145, 168, 187, 223, 225, 345, 371, 438, 484, 508, 516, 533, 765, 1029, 1043, 1054], "highest_longitudinal_frequency_at_gamma_cm-1": 1106, "frequencies_at_zone_boundary_cm-1": {"q = (1, 0, 0) ≡ (0, 1, 0)": [-20, 17, 33, 37, 52, 84, 97, 106, 122, 123, 142, 148, 172, 188, 222, 265, 358, 367, 441, 484, 507, 517, 533, 765, 1020, 1050, 1113], "q = (1/2, 1/2, 1/2)": [-12, 15, 32, 50, 58, 69, 94, 102, 115, 123, 131, 162, 176, 187, 228, 232, 358, 369, 426, 485, 514, 517, 534, 765, 1028, 1053, 1081], "q = (1, 0, 1/2) ≡ (0, 1, 1/2)": [9, 18, 31, 48, 58, 85, 93, 108, 111, 127, 139, 150, 176, 188, 210, 265, 348, 369, 427, 499, 509, 519, 533, 764, 1029, 1051, 1096], "q = (0, 0, 1/2)": [15, 18, 35, 36, 51, 69, 90, 100, 106, 131, 133, 150, 168, 189, 209, 238, 350, 372, 448, 503, 516, 529, 533, 765, 1038, 1053, 1078], "q = (1/2, 1/2, 0)": [19, 23, 38, 48, 63, 74, 95, 102, 113, 125, 135, 161, 176, 185, 200, 252, 358, 368, 416, 501, 517, 519, 534, 765, 1027, 1054, 1092]}, "dispersion_cm-1": {"(ζ, 0, 0)": {"ζ = 0": [0, 0, 0, 24, 55, 64, 81, 102, 106, 137, 142, 145, 168, 199, 223, 238, 345, 371, 438, 507, 514, 519, 533, 765, 1029, 1054, 1089], "ζ = 1/2*": [19, 21, 45, 52, 58, 84, 87, 102, 116, 123, 143, 148, 180, 182, 201, 252, 358, 368, 417, 504, 514, 518, 534, 765, 1027, 1064, 1082], "ζ = 1": [-20, 17, 33, 37, 52, 84, 97, 106, 122, 123, 142, 148, 172, 188, 222, 265, 358, 367, 441, 484, 507, 517, 533, 765, 1020, 1050, 1113]}, "(0, ζ, 0)": {"ζ = 0": [0, 0, 0, 21, 54, 64, 81, 104, 105, 127, 137, 145, 187, 197, 225, 270, 352, 372, 445, 484, 508, 516, 535, 765, 1029, 1043, 1106], "ζ = 1/2*": [-13, 13, 25, 28, 50, 81, 87, 104, 118, 125, 132, 143, 187, 191, 224, 267, 355, 370, 443, 484, 507, 517, 534, 765, 1025, 1046, 1109], "ζ = 1": [-20, 17, 33, 37, 52, 84, 97, 106, 122, 123, 142, 148, 172, 188, 222, 265, 358, 367, 441, 484, 507, 517, 533, 765, 1020, 1050, 1113]}, "(0, 0, ζ)": {"ζ = 0": [0, 0, 0, 22, 56, 64, 84, 102, 113, 128, 137, 146, 168, 188, 223, 241, 345, 371, 438, 506, 516, 533, 535, 765, 1038, 1054, 1074], "ζ = 1/12*": [-4, 6, 12, 23, 55, 64, 84, 101, 112, 128, 136, 147, 168, 188, 222, 240, 345, 371, 439, 506, 516, 533, 535, 765, 1038, 1054, 1074], "ζ = 1/4*": [9, 11, 26, 34, 51, 66, 86, 101, 110, 129, 135, 148, 168, 188, 216, 239, 347, 372, 443, 505, 516, 531, 534, 765, 1038, 1054, 1076], "ζ = 1/2": [15, 18, 35, 36, 51, 69, 90, 100, 106, 131, 133, 150, 168, 189, 209, 238, 350, 372, 448, 503, 516, 529, 533, 765, 1038, 1053, 1078]}}, "density_of_states": {"bin_width_cm-1": 100, "percent_of_modes": [25, 26, 7, 7, 6, 12, 0, 4, 0, 0, 11, 0], "percent_imaginary": 1.1}, "mean_frequency_cm-1": null, "zero_point_energy_meV_per_atom": null, "vibrational_entropy_J_per_K_mol_atoms": null, "isochoric_heat_capacity_J_per_K_mol_atoms": null}, "ground_state": {"method": "r²SCAN+U", "program": "our DFT code", "energy_above_hull_meV_per_atom": 120, "magnetic_order": "ferromagnetic", "kind_of_order_is_decided_in_this_method": false}, "notes_on_the_results": {"notes": ["There are imaginary modes at 2 of the 6 wavevectors that were calculated. The lowest calculated mode is 20i cm⁻¹ at the zone-boundary point q = (1, 0, 0) ≡ (0, 1, 0). It has 68% of its kinetic energy on F and 24% on Mn. F moves furthest. So the crystal would probably distort at 0 K, unless zero-point motion prevents it. Heat can make such a structure stable, which harmonic phonons can't show.", "The sums over the modes don't count as values, since they need every mode to be real. With every imaginary mode, which is 1.1% of all, taken as a real one of the same size, the sums over the zone give a mean frequency of 331 cm⁻¹, a zero-point energy of 61.6 meV per atom, and at 298 K an entropy of 31.3 and a heat capacity of 19.4 J/(K·mol of atoms). The lowest gap in the spectrum runs from 162 to 168 cm⁻¹.", "The forces are those of its calculated ferromagnetic order at 0 K.", "The remaining notes are on the crystal's structure and ground state.", "The magnetic order is undecided, since the lowest states are too close to rank with confidence.", "The gap depends on the order: in r²SCAN+U and on the same k-points, another state, with opposed spins and no net moment, has a gap that is 0.08 eV wider."]}, "run_times": {"this_property": ["Our DFT code, r²SCAN+U single point, 33 runs (9 atoms, 96 k-points, spin-polarised): 27 to 33 s each on 4 vCPUs (AMD EPYC), summing to 16 min.", "Our DFT code, r²SCAN+U single point, 98 runs (18 atoms, 48 k-points, spin-polarised): 11 to 25 s each on 16 vCPUs (AMD EPYC), summing to 28 min.", "Our DFT code, PBEsol+U single point, 2 runs (9 atoms, spin-polarised): 15 s (80 k-points) and 28 s (240 k-points) on 4 vCPUs (AMD EPYC).", "Our DFT code, PBEsol+U relaxation (9 atoms, 80 k-points, spin-polarised, 9 steps): 35 s on 4 vCPUs (AMD EPYC).", "Our DFT code, PBEsol+U single point with band energies (9 atoms, 240 k-points, bands at 107 k-points, spin-polarised): 16 s on 16 vCPUs (AMD EPYC).", "Our DFT code, PBEsol+U single point with band energies, 2 runs (9 atoms, 240 k-points, spin-polarised): 29 s (bands at 15 k-points) and 31 s (bands at 23 k-points) on 4 vCPUs (AMD EPYC).", "Our DFT code, PBEsol+U DFPT permittivity and Born charges with their ground state (9 atoms, 80 k-points, further k-points of its own for the field's response, spin-polarised): 20 s on 16 vCPUs (AMD EPYC).", "phonopy, phonon spectrum and thermal properties from given force constants (9 atoms): 4 s on 4 vCPUs (AMD EPYC).", "phonopy, phonon density of states from given force constants (9 atoms): 2 s on 4 vCPUs (AMD EPYC).", "phonopy, phonon dispersion from given force constants (9 atoms): 1 s on 4 vCPUs (AMD EPYC).", "Together these used 8.9 vCPU-hours."]}}